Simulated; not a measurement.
{"formula": "ZrNiSiP", "space_group": "P4/nmm", "property": "electric field gradients and quadrupole couplings", "method": {"name": "r²SCAN", "program": "our DFT code", "known_error": "In our tests on 74 crystals, none a known magnet or with a U, 83 quadrupole couplings lay typically 10% from the measured ones, but small ones can be far off, and in four salts with nearly degenerate d orbitals Fe's Mössbauer splittings were mostly 1.6 to 3 times too large."}, "notes": ["The gradients are for atoms at rest. Vzz is the tensor's principal value of largest size. A coupling is the size of eQVzz/h, for the isotope's tabulated quadrupole moment Q (Stone, IAEA, INDC(NDS)-0833, 2021).", "The gradient at Ni is less sure than the known error says. In our repeats of gradients over 0.3 × 10²¹ V/m² that passed our other checks, our DFT code's and VASP's sizes differed by over a quarter at 17 of 48 sites of Ni and 12 of 44 of Ir, against 4% of all others.", "The gradients are those of the magnetic state, whose order, uneven filling of the orbitals or slight distortion can give a site a gradient or an asymmetry that the structure's symmetry forbids. Where it makes a site's atoms differ, the largest is given. An NQR line leaves out the hyperfine field of that order, which would split it."], "caution": "Some of these results are doubtful; see the notes after them.", "structure": {"origin_choice": 2, "cell": {"a": 3.577, "c": 9.2}, "sites": [["Zr", "2c", 0.25, 0.25, 0.2628], ["Ni", "2a", 0.75, 0.25, 0], ["Si", "2b", 0.75, 0.25, 0.5], ["P", "2c", 0.25, 0.25, 0.8474]], "relaxed_in": "r²SCAN", "starting_structure": "a calculated one from the Alexandria database"}, "values": {"sites": {"Zr": {"Vzz_1e21_V_per_m2": -0.42, "asymmetry": 0.0, "isotope": "91Zr", "quadrupole_coupling_size_MHz": 1.77, "highest_NQR_line_MHz": 0.53}, "Ni": {"Vzz_1e21_V_per_m2": 2.94, "asymmetry": 0.0, "Vzz_axis": "along c", "isotope": "61Ni", "quadrupole_coupling_size_MHz": 11.5, "highest_NQR_line_MHz": 5.76}, "Si": {"Vzz_1e21_V_per_m2": -4.94, "asymmetry": 0.0}, "P": {"Vzz_1e21_V_per_m2": 1.61, "asymmetry": 0.0}}}, "ground_state": {"method": "r²SCAN", "program": "our DFT code", "energy_above_hull_meV_per_atom": 103, "magnetic_order": "ferromagnetic", "kind_of_order_is_decided_in_this_method": false}, "notes_on_the_results": {"notes": ["By Löwdin's projections, Ni's d orbitals hold 8.88 electrons, and dxy + dx²−y² − (dxz + dyz)/2 − dz² is +0.05, with z along the axis of Vzz. These counts move charge from anions to cations, so they compare only between sites with like neighbours, and to about 0.03 electron. A positive imbalance makes Vzz more positive, but uneven p orbitals, which aren't counted, often outweigh it.", "At Zr, Si and P, a coarser mesh of k-points may change the gradient by up to a quarter, or by 0.04 × 10²¹ V/m² where it is small.", "The remaining notes are on the crystal's structure and ground state.", "The magnetic order is undecided, since the lowest states are too close to rank with confidence. DFT often gives a metal weak moments that the real one lacks, so this one's may not be real."]}, "run_times": {"this_property": ["Our DFT code, r²SCAN single point with electric field gradients, 2 runs (8 atoms, spin-polarised): 24 s (1,568 k-points) and 43 s (3,380 k-points) on 16 vCPUs (AMD EPYC).", "Our DFT code, r²SCAN single point (8 atoms, 784 k-points, spin-polarised): 66 s on 4 vCPUs (AMD EPYC).", "Together these used 22 vCPU-minutes."]}}